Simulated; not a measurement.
{"conductor": "Rh (fcc)", "space_group": "Fm-3m (225)", "shape": "a free-standing (110) film", "atoms_in_the_bare_cut's_repeat": "Rh9", "cover_on_the_upper_face": "F", "nominal_thickness_nm_at_r²SCAN's_lattice": 1.21, "series": ["The (110) films of Rh (fcc), with F on the upper face", "Covers on the 1.21 nm (110) film of Rh (fcc)"], "about": "The ballistic conductance counts the channels that are open along the current, with the atoms at rest. It's the most that this perfect periodic structure could pass, with ideal contacts, and isn't a resistivity: a real line conducts far less once it's longer than a mean free path, and roughness can scatter its surface's states most.", "method": "Plane-wave PAW DFT in VASP, in r²SCAN, PBEsol and RPBE, at 450 eV, with the datasets F and Rh_pv, about 13 Å of vacuum and no dipole correction. The structure is r²SCAN's, and in PBEsol and RPBE it's scaled evenly to that method's own bulk volume, without being relaxed again. The self-consistent run, which gives the work function, has a Gaussian smearing of 0.06 eV, and k-points that span 60 Å or more. In its fixed potential we took the bands and their slopes at 204 k-points in r²SCAN. Our own script then continued each level linearly across its cell of that mesh, found the chemical potential at 300 K, and averaged the number of open channels over the electrons' energies. The bulk's values are calculated likewise, along the same direction. The nominal thickness is that of a layer that holds the conductor's atoms at the bulk's mean volume for an atom. The adsorption energy is over the bare film and half of a molecule of F2, at 0 K and with no zero-point energy, so a negative one binds. 1 fΩ m² is 10⁻¹⁵ Ω m², and one quantum is 77.5 µS.", "structure_found_by": "It's a flat cut through the crystal. It keeps r²SCAN's bulk lattice along its plane, in the shortest repeat. PBEsol relaxed all its atoms, both as cut and from a shaken start with no symmetry. The shaken one ended no lower, to within 5 meV, so r²SCAN then relaxed the other. Longer repeats and other packings weren't searched, so it needn't be the lowest form, and a real film might reconstruct or break up. One F atom in each repeat was then set on the upper face at 6 places in turn, and the whole film was shaken and relaxed in PBEsol. Those ended up to 0.06 eV apart, and r²SCAN relaxed the lowest, in any symmetry that it nearly had and that cost it no energy. It did the same for the next that was over 0.02 eV higher, and this is the lower of the two. Other coverages, other orders and starts beneath the face weren't tried. The cover has one atom in each repeat of the bare film, or 9.8 per nm². It's perfectly ordered, so it changes the bands but scatters nothing. Its atoms lie 2.7 Å apart, in rows that are 3.8 Å apart and run at 0° to [1-10] and 90° to [001]. r²SCAN's relaxation has 0.1 eV of smearing, and k-points that span 40 Å or more. With those it also tried a start with parallel moments and one with mixed signs. The cell is 0.031 eV lower with moments, so it was relaxed again with them, and the other methods start from those. Each method's final run also started from larger moments, whose state is taken, with no further relaxation, if it's over 3 meV lower. Another magnetic order may be lower still. The bare film, with which it's compared, is magnetic.", "tests": "Our sums gave free electrons' exact conductance within 1% in one, two and three dimensions, but they can miscount at a node or a small gap, usually upwards, unless the mesh there is very fine. Several metals' bulk conductances are within about 1% of those that a second code, our DFT code, gave by another method, and CoSi's and CuAl2's within 3%. A finer mesh moved most tested bulks' by at most about 1%. In seven films, of Cu, Ru, Mo, NiAl, MoP, CoSi and NbAs, a cutoff of 600 eV, 5 Å more vacuum, denser k-points or a finer mesh for the bands moved r²SCAN's conductance by at most 1.1%, its excess energy by 0.4% and its work function by 0.03 eV (0.7%). ", "lab_check": "The conductance hasn't been checked against measurements. The work functions missed our check, on 24 clean faces of ten elements, in films of 1.5 nm or more, against Derry, Kern and Worth's recommended values (as arXiv:1902.07811 quotes them). On average r²SCAN's were 0.28 eV (5.9%) off, PBEsol's 0.20 eV (4.2%) and RPBE's 0.41 eV (8.7%), mostly too low, where our mark was 5%. Their changes between faces were 38 to 43% off, against a mark of 35%, though about 89% had the right sign.", "doubts": ["Some of these results are doubtful; see the notes after them."], "results": {"r²SCAN": {"ballistic_conductance_along": {"[1-10]": {"in_quanta_of_2e2_over_h_per_nm_of_width": 22.3, "per_area_of_the_cross_section_per_fOhm_m2": 1.43, "the_bulk's_per_fOhm_m2": 2.31, "over_the_bulk's": 0.617, "over_the_bare_film's": 0.856, "quanta_with_the_chemical_potential_shifted_by_eV": {"-0.2": 23.2, "-0.1": 22.2, "+0.1": 23.5, "+0.2": 23.4}, "percent_in_the_up_spin": 54, "conductivity_over_the_bulk's_if_all_states_had_one_lifetime": 0.446}, "[001]": {"in_quanta_of_2e2_over_h_per_nm_of_width": 15.4, "per_area_of_the_cross_section_per_fOhm_m2": 0.988, "the_bulk's_per_fOhm_m2": 2.38, "over_the_bulk's": 0.415, "over_the_bare_film's": 0.679, "quanta_with_the_chemical_potential_shifted_by_eV": {"-0.2": 16.7, "-0.1": 15.4, "+0.1": 18.2, "+0.2": 18.5}, "percent_in_the_up_spin": 53, "conductivity_over_the_bulk's_if_all_states_had_one_lifetime": 0.2}}, "density_of_states_at_the_chemical_potential_per_eV_and_atom_of_the_conductor": 1.22, "the_bulk's_density_of_states": 1.23, "mean_of_the_two_faces'_work_functions_eV": 5.9, "adsorption_energy_eV_per_atom": -2.78, "moments_in_the_atoms'_spheres_muB": {"least": -0.14, "most": 1.2, "sum": 2.82}}, "PBEsol": {"lengths_scaled_by": 0.9935, "ballistic_conductance_along": {"[1-10]": {"in_quanta_of_2e2_over_h_per_nm_of_width": 23.5, "per_area_of_the_cross_section_per_fOhm_m2": 1.52, "the_bulk's_per_fOhm_m2": 2.33, "over_the_bulk's": 0.651, "over_the_bare_film's": 0.863, "quanta_with_the_chemical_potential_shifted_by_eV": {"-0.2": 23.5, "-0.1": 23.8, "+0.1": 22.8, "+0.2": 25.6}, "conductivity_over_the_bulk's_if_all_states_had_one_lifetime": 0.452}, "[001]": {"in_quanta_of_2e2_over_h_per_nm_of_width": 17.5, "per_area_of_the_cross_section_per_fOhm_m2": 1.13, "the_bulk's_per_fOhm_m2": 2.39, "over_the_bulk's": 0.471, "over_the_bare_film's": 0.696, "quanta_with_the_chemical_potential_shifted_by_eV": {"-0.2": 16.7, "-0.1": 17.6, "+0.1": 16.2, "+0.2": 19.0}, "conductivity_over_the_bulk's_if_all_states_had_one_lifetime": 0.197}}, "density_of_states_at_the_chemical_potential_per_eV_and_atom_of_the_conductor": 1.57, "the_bulk's_density_of_states": 1.24, "mean_of_the_two_faces'_work_functions_eV": 5.78, "adsorption_energy_eV_per_atom": -2.63, "moments_in_the_atoms'_spheres_muB": "none"}, "RPBE": {"lengths_scaled_by": 1.0128, "ballistic_conductance_along": {"[1-10]": {"in_quanta_of_2e2_over_h_per_nm_of_width": 23.0, "per_area_of_the_cross_section_per_fOhm_m2": 1.45, "the_bulk's_per_fOhm_m2": 2.26, "over_the_bulk's": 0.643, "over_the_bare_film's": 0.867, "quanta_with_the_chemical_potential_shifted_by_eV": {"-0.2": 23.1, "-0.1": 23.5, "+0.1": 22.5, "+0.2": 25.3}, "conductivity_over_the_bulk's_if_all_states_had_one_lifetime": 0.445}, "[001]": {"in_quanta_of_2e2_over_h_per_nm_of_width": 17.2, "per_area_of_the_cross_section_per_fOhm_m2": 1.08, "the_bulk's_per_fOhm_m2": 2.33, "over_the_bulk's": 0.466, "over_the_bare_film's": 0.683, "quanta_with_the_chemical_potential_shifted_by_eV": {"-0.2": 16.1, "-0.1": 17.2, "+0.1": 16.2, "+0.2": 18.5}, "conductivity_over_the_bulk's_if_all_states_had_one_lifetime": 0.197}}, "density_of_states_at_the_chemical_potential_per_eV_and_atom_of_the_conductor": 1.72, "the_bulk's_density_of_states": 1.38, "mean_of_the_two_faces'_work_functions_eV": 5.68, "adsorption_energy_eV_per_atom": -2.33, "moments_in_the_atoms'_spheres_muB": "none"}}, "agreement_on_the_conductance_per_area": {"[1-10]": {"range_across_methods_as_percent_of_their_mean": 6, "it_is": "below the bulk's in every method"}, "[001]": {"range_across_methods_as_percent_of_their_mean": 13, "it_is": "below the bulk's in every method"}}, "inside_the_film": {"about": "In r²SCAN. The shares of the conductance along [1-10] weigh each state by its projections on the atoms' spheres, which favour d orbitals.", "layers": 9, "spacings_of_the_top_layers_in_the_bulk_and_here_A": [[1.345, 1.342], [1.345, 1.301], [1.345, 1.388]], "the_cover": {"atoms_per_nm2": 9.8, "height_over_the_conductor's_highest_atom_A": 1.57, "bonds_within_1.25_times_its_shortest_A": {"Rh": [2.07, 2.07]}, "percent_of_the_conductance": 1.4}, "percent_of_the_conductance_by_layer_from_the_top": [["Rh", 11.2], ["Rh", 12.6], ["Rh", 11.1], ["Rh", 9.9], ["Rh", 10.6], ["Rh", 10.8], ["Rh", 10.4], ["Rh", 10.8], ["Rh", 11.2]]}, "structure_in_r²SCAN": {"repeat_A": [[2.6902, 0.0, 0.0], [0.0, 3.8045, 0.0]], "currents'_directions": {"[1-10]": [1.0, 0.0, 0.0], "[001]": [0.0, 1.0, 0.0]}, "atoms_A": [["Rh", 0.007, 0.032, 7.584], ["Rh", 1.353, 1.934, 8.785], ["Rh", 0.007, 0.032, 10.165], ["Rh", 1.353, 1.934, 11.531], ["Rh", 0.007, 0.032, 12.832], ["Rh", 1.353, 1.934, 14.169], ["Rh", 0.007, 0.032, 15.557], ["Rh", 1.353, 1.934, 16.858], ["Rh", 0.007, 0.032, 18.2], ["F", 1.353, 0.032, 19.769]], "their_moments_muB": [0.76, 0.44, 0.0, -0.09, -0.04, -0.12, 0.03, 0.48, 1.19, 0.15]}, "notes_on_the_results": {"doubts": ["It has moments in r²SCAN, unlike the bulk in these runs. r²SCAN tends to overestimate a metal's moments, so they may be too large or spurious.", "The methods differ by over half on the largest moment, which is part of their spread."]}, "run_times": ["r²SCAN relaxation of a bulk crystal, in VASP, 2 runs (1 atoms): 15 to 30 s each on 16 vCPUs (AMD EPYC).", "r²SCAN bands of a bulk crystal, in VASP (1 atoms): 231 s on 16 vCPUs (Intel Xeon).", "PBEsol relaxation of a bulk crystal, in VASP, 2 runs (1 atoms): 5 to 12 s each on 16 vCPUs (AMD EPYC).", "PBEsol bands of a bulk crystal, in VASP (1 atoms): 99 s on 16 vCPUs (AMD EPYC).", "RPBE relaxation of a bulk crystal, in VASP, 2 runs (1 atoms): 14 to 16 s each on 16 vCPUs (AMD EPYC).", "RPBE bands of a bulk crystal, in VASP (1 atoms): 103 s on 16 vCPUs (AMD EPYC).", "PBEsol relaxation of a film, in VASP, 10 runs (9 to 10 atoms): 76 to 1,441 s each on 16 vCPUs (AMD EPYC).", "r²SCAN relaxation of a film, in VASP, 6 runs (9 to 10 atoms): 489 to 4,848 s each on 16 vCPUs (AMD EPYC, Intel Xeon).", "r²SCAN single point of a film, in VASP, 9 runs (9 to 10 atoms): 706 to 4,254 s each on 16 vCPUs (AMD EPYC, Intel Xeon).", "r²SCAN bands of a film, in VASP, 2 runs (9 to 10 atoms): 4,156 to 4,309 s each on 16 vCPUs (AMD EPYC, Intel Xeon).", "r²SCAN single point of a bulk crystal, in VASP (1 atoms): 80 s on 16 vCPUs (AMD EPYC).", "PBEsol bands of a film, in VASP, 2 runs (9 to 10 atoms): 1,620 to 1,729 s each on 16 vCPUs (AMD EPYC, Intel Xeon).", "PBEsol single point of a film, in VASP, 3 runs (9 to 10 atoms): 378 to 697 s each on 16 vCPUs (AMD EPYC, Intel Xeon).", "PBEsol single point of a bulk crystal, in VASP (1 atoms): 42 s on 16 vCPUs (Intel Xeon).", "RPBE bands of a film, in VASP, 2 runs (9 to 10 atoms): 1,089 to 2,324 s each on 16 vCPUs (AMD EPYC, Intel Xeon).", "RPBE single point of a film, in VASP, 3 runs (9 to 10 atoms): 445 to 1,283 s each on 16 vCPUs (AMD EPYC, Intel Xeon).", "RPBE single point of a bulk crystal, in VASP (1 atoms): 30 s on 16 vCPUs (AMD EPYC).", "PBEsol relaxation of a film, in VASP, which ended unfinished, 3 runs (10 atoms): 1,584 to 2,110 s each on 16 vCPUs (AMD EPYC).", "r²SCAN relaxation of a molecule, in VASP, 2 runs (2 atoms): 22 to 31 s each on 16 vCPUs (AMD EPYC).", "r²SCAN single point of a molecule, in VASP (2 atoms): 42 s on 16 vCPUs (AMD EPYC).", "PBEsol relaxation of a molecule, in VASP, 2 runs (2 atoms): 6 to 47 s each on 16 vCPUs (AMD EPYC).", "PBEsol single point of a molecule, in VASP (2 atoms): 12 s on 16 vCPUs (AMD EPYC).", "RPBE relaxation of a molecule, in VASP, 2 runs (2 atoms): 8 to 17 s each on 16 vCPUs (AMD EPYC).", "RPBE single point of a molecule, in VASP (2 atoms): 12 s on 16 vCPUs (AMD EPYC)."]}